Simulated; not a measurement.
{"formula": "Ba3Sn2S7", "space_group": "P2_1/c", "property": "infrared spectrum", "method": {"name": "r²SCAN+rVV10, from the harmonic vibrations at Γ and the Born charges, with the response to a field in r²SCAN", "program": "dft", "known_error": "In our tests of r²SCAN on 200 measured infrared and Raman lines of 41 crystals, half of the frequencies were within 1.6% and nine in ten within 7%, soft ones worst, but no intensity was compared with a measurement."}, "notes": ["By symmetry, the optical modes are 36Ag + 36Bg, seen in Raman spectra alone; and 35Au + 34Bu, seen in infrared spectra alone.", "Only a few kinds of bond are examined in naming a mode's motion, so it may also stretch others.", "The lines are at their harmonic, transverse frequencies. Stability away from Γ wasn't calculated. Intensities are areas, averaged over directions and for a mole of the formula as it's written. A relative one has the largest as 100, and is null where symmetry forbids the line. Brackets give the direction of the field that is absorbed. Only the main shares of the kinetic energy are given.", "The values leave out spin–orbit coupling.", "The remaining notes are on the crystal's structure and ground state.", "The gap in r²SCAN+rVV10 is typically 20 to 30% too narrow, by our tests."], "structure": {"cell": {"a": 11.081, "b": 6.77, "c": 18.745, "beta": 100.89}, "sites": [["Ba", "4e", 0.0115, 0.2204, 0.1079], ["Ba", "4e", 0.2416, 0.2227, 0.8342], ["Ba", "4e", 0.4411, 0.2289, 0.6103], ["Sn", "4e", 0.2247, 0.7018, 0.1957], ["Sn", "4e", 0.2945, 0.7021, 0.5032], ["S", "4e", 0.0453, 0.5623, 0.23], ["S", "4e", 0.1733, 0.5802, 0.0667], ["S", "4e", 0.1813, 0.1003, 0.989], ["S", "4e", 0.2524, 0.047, 0.1924], ["S", "4e", 0.2674, 0.6805, 0.8816], ["S", "4e", 0.4059, 0.5297, 0.2467], ["S", "4e", 0.5, 0.7256, 0.5614]], "relaxed_in": "r²SCAN+rVV10", "starting_structure": "a measured one from the Crystallography Open Database"}, "values": {"infrared_active_lines": 69, "strongest_line_cm-1": 191, "its_intensity_km_per_mol": 378, "total_intensity_km_per_mol": 3659, "highest_polar_longitudinal_frequency_cm-1": 416, "lines": [{"frequency_cm-1": 24, "symmetry": "Au (∥ b)", "relative_intensity": 1, "raman_active": false, "kinetic_energy": "Ba 58%, S 27%"}, {"frequency_cm-1": 30, "symmetry": "Ag", "relative_intensity": null, "raman_active": true, "kinetic_energy": "Ba 61%, Sn 20%, S 19%"}, {"frequency_cm-1": 38, "symmetry": "Bu (⊥ b)", "relative_intensity": 0, "raman_active": false, "kinetic_energy": "S 49%, Ba 28%, Sn 22%"}, {"frequency_cm-1": 40, "symmetry": "Bg", "relative_intensity": null, "raman_active": true, "kinetic_energy": "Ba 43%, Sn 30%, S 27%"}, {"frequency_cm-1": 43, "symmetry": "Ag", "relative_intensity": null, "raman_active": true, "kinetic_energy": "Ba 47%, Sn 30%, S 23%"}, {"frequency_cm-1": 45, "symmetry": "Bu (⊥ b)", "relative_intensity": 0, "raman_active": false, "kinetic_energy": "Ba 44%, S 43%"}, {"frequency_cm-1": 46, "symmetry": "Bg", "relative_intensity": null, "raman_active": true, "kinetic_energy": "Ba 60%, Sn 25%, S 15%"}, {"frequency_cm-1": 48, "symmetry": "Au (∥ b)", "relative_intensity": 6, "raman_active": false, "kinetic_energy": "S 72%"}, {"frequency_cm-1": 49, "symmetry": "Ag", "relative_intensity": null, "raman_active": true, "kinetic_energy": "Ba 77%"}, {"frequency_cm-1": 51, "symmetry": "Bg", "relative_intensity": null, "raman_active": true, "kinetic_energy": "Ba 56%, S 23%, Sn 21%"}, {"frequency_cm-1": 51, "symmetry": "Au (∥ b)", "relative_intensity": 6, "raman_active": false, "kinetic_energy": "Ba 49%, S 32%, Sn 19%"}, {"frequency_cm-1": 53, "symmetry": "Bu (⊥ b)", "relative_intensity": 4, "raman_active": false, "kinetic_energy": "Ba 73%, S 23%"}, {"frequency_cm-1": 54, "symmetry": "Ag", "relative_intensity": null, "raman_active": true, "kinetic_energy": "Ba 52%, S 28%, Sn 21%"}, {"frequency_cm-1": 56, "symmetry": "Au (∥ b)", "relative_intensity": 0, "raman_active": false, "kinetic_energy": "Ba 57%, Sn 26%, S 17%"}, {"frequency_cm-1": 57, "symmetry": "Bg", "relative_intensity": null, "raman_active": true, "kinetic_energy": "Ba 66%, S 19%, Sn 15%"}, {"frequency_cm-1": 59, "symmetry": "Bg", "relative_intensity": null, "raman_active": true, "kinetic_energy": "Ba 68%, Sn 16%, S 16%"}, {"frequency_cm-1": 59, "symmetry": "Bu (⊥ b)", "relative_intensity": 0, "raman_active": false, "kinetic_energy": "Ba 67%, S 19%"}, {"frequency_cm-1": 60, "symmetry": "Ag", "relative_intensity": null, "raman_active": true, "kinetic_energy": "Ba 46%, S 29%, Sn 24%"}, {"frequency_cm-1": 61, "symmetry": "Au (∥ b)", "relative_intensity": 0, "raman_active": false, "kinetic_energy": "Ba 51%, Sn 32%, S 18%"}, {"frequency_cm-1": 62, "symmetry": "Ag", "relative_intensity": null, "raman_active": true, "kinetic_energy": "Ba 55%, Sn 26%, S 19%"}, {"frequency_cm-1": 62, "symmetry": "Au (∥ b)", "relative_intensity": 5, "raman_active": false, "kinetic_energy": "Ba 78%, S 15%"}, {"frequency_cm-1": 64, "symmetry": "Bg", "relative_intensity": null, "raman_active": true, "kinetic_energy": "Ba 46%, Sn 32%, S 23%"}, {"frequency_cm-1": 64, "symmetry": "Bg", "relative_intensity": null, "raman_active": true, "kinetic_energy": "Ba 70%, S 18%"}, {"frequency_cm-1": 65, "symmetry": "Bu (⊥ b)", "relative_intensity": 0, "raman_active": false, "kinetic_energy": "Ba 83%"}, {"frequency_cm-1": 67, "symmetry": "Ag", "relative_intensity": null, "raman_active": true, "kinetic_energy": "Ba 53%, Sn 29%, S 18%"}, {"frequency_cm-1": 69, "symmetry": "Bu (⊥ b)", "relative_intensity": 7, "raman_active": false, "kinetic_energy": "Ba 41%, S 32%, Sn 27%"}, {"frequency_cm-1": 69, "symmetry": "Bg", "relative_intensity": null, "raman_active": true, "kinetic_energy": "Ba 72%"}, {"frequency_cm-1": 70, "symmetry": "Au (∥ b)", "relative_intensity": 3, "raman_active": false, "kinetic_energy": "Ba 62%, S 27%"}, {"frequency_cm-1": 70, "symmetry": "Ag", "relative_intensity": null, "raman_active": true, "kinetic_energy": "Ba 56%, Sn 26%, S 18%"}, {"frequency_cm-1": 71, "symmetry": "Ag", "relative_intensity": null, "raman_active": true, "kinetic_energy": "Ba 81%"}, {"frequency_cm-1": 72, "symmetry": "Au (∥ b)", "relative_intensity": 0, "raman_active": false, "kinetic_energy": "Ba 72%, Sn 18%"}, {"frequency_cm-1": 72, "symmetry": "Bu (⊥ b)", "relative_intensity": 2, "raman_active": false, "kinetic_energy": "Ba 74%, Sn 17%"}, {"frequency_cm-1": 72, "symmetry": "Bg", "relative_intensity": null, "raman_active": true, "kinetic_energy": "Ba 61%, Sn 25%"}, {"frequency_cm-1": 76, "symmetry": "Bu (⊥ b)", "relative_intensity": 0, "raman_active": false, "kinetic_energy": "Ba 64%, S 24%"}, {"frequency_cm-1": 76, "symmetry": "Au (∥ b)", "relative_intensity": 2, "raman_active": false, "kinetic_energy": "Ba 70%, S 19%"}, {"frequency_cm-1": 77, "symmetry": "Au (∥ b)", "relative_intensity": 5, "raman_active": false, "kinetic_energy": "Ba 60%, Sn 22%, S 17%"}, {"frequency_cm-1": 79, "symmetry": "Bg", "relative_intensity": null, "raman_active": true, "kinetic_energy": "Ba 56%, S 25%, Sn 20%"}, {"frequency_cm-1": 80, "symmetry": "Ag", "relative_intensity": null, "raman_active": true, "kinetic_energy": "Ba 58%, Sn 22%, S 20%"}, {"frequency_cm-1": 80, "symmetry": "Bg", "relative_intensity": null, "raman_active": true, "kinetic_energy": "Sn 43%, Ba 29%, S 27%"}, {"frequency_cm-1": 81, "symmetry": "Bu (⊥ b)", "relative_intensity": 0, "raman_active": false, "kinetic_energy": "Sn 46%, S 42%"}, {"frequency_cm-1": 85, "symmetry": "Ag", "relative_intensity": null, "raman_active": true, "kinetic_energy": "Ba 45%, Sn 30%, S 25%"}, {"frequency_cm-1": 86, "symmetry": "Au (∥ b)", "relative_intensity": 1, "raman_active": false, "kinetic_energy": "Sn 50%, S 35%, Ba 15%"}, {"frequency_cm-1": 89, "symmetry": "Bu (⊥ b)", "relative_intensity": 4, "raman_active": false, "kinetic_energy": "Ba 58%, Sn 25%, S 17%"}, {"frequency_cm-1": 90, "symmetry": "Au (∥ b)", "relative_intensity": 4, "raman_active": false, "kinetic_energy": "Sn 37%, S 32%, Ba 31%"}, {"frequency_cm-1": 94, "symmetry": "Ag", "relative_intensity": null, "raman_active": true, "kinetic_energy": "S 54%, Sn 24%, Ba 22%"}, {"frequency_cm-1": 96, "symmetry": "Bg", "relative_intensity": null, "raman_active": true, "kinetic_energy": "Ba 52%, S 36%"}, {"frequency_cm-1": 97, "symmetry": "Bu (⊥ b)", "relative_intensity": 17, "raman_active": false, "kinetic_energy": "Ba 58%, S 27%, Sn 16%"}, {"frequency_cm-1": 100, "symmetry": "Bg", "relative_intensity": null, "raman_active": true, "kinetic_energy": "Ba 52%, S 33%, Sn 15%"}, {"frequency_cm-1": 101, "symmetry": "Bu (⊥ b)", "relative_intensity": 23, "raman_active": false, "kinetic_energy": "S 43%, Sn 30%, Ba 28%"}, {"frequency_cm-1": 102, "symmetry": "Ag", "relative_intensity": null, "raman_active": true, "kinetic_energy": "S 37%, Ba 36%, Sn 27%"}, {"frequency_cm-1": 102, "symmetry": "Au (∥ b)", "relative_intensity": 29, "raman_active": false, "kinetic_energy": "Ba 51%, S 25%, Sn 24%"}, {"frequency_cm-1": 104, "symmetry": "Bg", "relative_intensity": null, "raman_active": true, "kinetic_energy": "S 43%, Ba 29%, Sn 28%"}, {"frequency_cm-1": 104, "symmetry": "Ag", "relative_intensity": null, "raman_active": true, "kinetic_energy": "S 44%, Sn 34%, Ba 22%", "motion": "bends Sn₂S₇ groups"}, {"frequency_cm-1": 106, "symmetry": "Au (∥ b)", "relative_intensity": 0, "raman_active": false, "kinetic_energy": "S 43%, Ba 39%, Sn 19%"}, {"frequency_cm-1": 109, "symmetry": "Bu (⊥ b)", "relative_intensity": 0, "raman_active": false, "kinetic_energy": "Ba 43%, S 33%, Sn 23%"}, {"frequency_cm-1": 109, "symmetry": "Ag", "relative_intensity": null, "raman_active": true, "kinetic_energy": "Ba 64%, S 22%"}, {"frequency_cm-1": 109, "symmetry": "Bg", "relative_intensity": null, "raman_active": true, "kinetic_energy": "Ba 41%, Sn 33%, S 26%"}, {"frequency_cm-1": 115, "symmetry": "Bu (⊥ b)", "relative_intensity": 6, "raman_active": false, "kinetic_energy": "Sn 44%, Ba 34%, S 22%"}, {"frequency_cm-1": 116, "symmetry": "Ag", "relative_intensity": null, "raman_active": true, "kinetic_energy": "Ba 34%, Sn 33%, S 33%"}, {"frequency_cm-1": 116, "symmetry": "Bg", "relative_intensity": null, "raman_active": true, "kinetic_energy": "S 45%, Sn 36%, Ba 19%"}, {"frequency_cm-1": 118, "symmetry": "Au (∥ b)", "relative_intensity": 0, "raman_active": false, "kinetic_energy": "S 45%, Sn 29%, Ba 26%", "motion": "bends Sn₂S₇ groups"}, {"frequency_cm-1": 122, "symmetry": "Au (∥ b)", "relative_intensity": 2, "raman_active": false, "kinetic_energy": "S 48%, Ba 30%, Sn 22%", "motion": "bends Sn₂S₇ groups"}, {"frequency_cm-1": 124, "symmetry": "Bu (⊥ b)", "relative_intensity": 8, "raman_active": false, "kinetic_energy": "S 60%, Sn 29%", "motion": "bends Sn₂S₇ groups"}, {"frequency_cm-1": 126, "symmetry": "Ag", "relative_intensity": null, "raman_active": true, "kinetic_energy": "S 58%, Sn 25%, Ba 17%", "motion": "bends Sn₂S₇ groups"}, {"frequency_cm-1": 129, "symmetry": "Bu (⊥ b)", "relative_intensity": 15, "raman_active": false, "kinetic_energy": "S 46%, Ba 28%, Sn 26%"}, {"frequency_cm-1": 129, "symmetry": "Bg", "relative_intensity": null, "raman_active": true, "kinetic_energy": "S 57%, Sn 26%, Ba 17%", "motion": "bends Sn₂S₇ groups"}, {"frequency_cm-1": 130, "symmetry": "Au (∥ b)", "relative_intensity": 0, "raman_active": false, "kinetic_energy": "S 57%, Sn 24%, Ba 19%"}, {"frequency_cm-1": 132, "symmetry": "Bg", "relative_intensity": null, "raman_active": true, "kinetic_energy": "S 76%", "motion": "bends Sn₂S₇ groups"}, {"frequency_cm-1": 137, "symmetry": "Ag", "relative_intensity": null, "raman_active": true, "kinetic_energy": "S 76%", "motion": "bends Sn₂S₇ groups"}, {"frequency_cm-1": 140, "symmetry": "Bu (⊥ b)", "relative_intensity": 5, "raman_active": false, "kinetic_energy": "S 85%", "motion": "bends Sn₂S₇ groups"}, {"frequency_cm-1": 141, "symmetry": "Au (∥ b)", "relative_intensity": 18, "raman_active": false, "kinetic_energy": "S 77%", "motion": "bends Sn₂S₇ groups"}, {"frequency_cm-1": 146, "symmetry": "Au (∥ b)", "relative_intensity": 0, "raman_active": false, "kinetic_energy": "S 78%, Ba 16%"}, {"frequency_cm-1": 147, "symmetry": "Ag", "relative_intensity": null, "raman_active": true, "kinetic_energy": "S 82%", "motion": "bends Sn₂S₇ groups"}, {"frequency_cm-1": 149, "symmetry": "Ag", "relative_intensity": null, "raman_active": true, "kinetic_energy": "S 89%", "motion": "bends Sn₂S₇ groups"}, {"frequency_cm-1": 149, "symmetry": "Bu (⊥ b)", "relative_intensity": 7, "raman_active": false, "kinetic_energy": "S 81%", "motion": "bends Sn₂S₇ groups"}, {"frequency_cm-1": 149, "symmetry": "Bg", "relative_intensity": null, "raman_active": true, "kinetic_energy": "S 90%", "motion": "bends Sn₂S₇ groups"}, {"frequency_cm-1": 153, "symmetry": "Ag", "relative_intensity": null, "raman_active": true, "kinetic_energy": "S 81%", "motion": "bends Sn₂S₇ groups"}, {"frequency_cm-1": 154, "symmetry": "Bg", "relative_intensity": null, "raman_active": true, "kinetic_energy": "S 85%", "motion": "bends Sn₂S₇ groups"}, {"frequency_cm-1": 155, "symmetry": "Bu (⊥ b)", "relative_intensity": 20, "raman_active": false, "kinetic_energy": "S 82%", "motion": "bends Sn₂S₇ groups"}, {"frequency_cm-1": 157, "symmetry": "Bg", "relative_intensity": null, "raman_active": true, "kinetic_energy": "S 86%", "motion": "bends Sn₂S₇ groups"}, {"frequency_cm-1": 159, "symmetry": "Au (∥ b)", "relative_intensity": 0, "raman_active": false, "kinetic_energy": "S 76%", "motion": "bends Sn₂S₇ groups"}, {"frequency_cm-1": 169, "symmetry": "Ag", "relative_intensity": null, "raman_active": true, "kinetic_energy": "S 83%", "motion": "bends Sn₂S₇ groups"}, {"frequency_cm-1": 169, "symmetry": "Au (∥ b)", "relative_intensity": 41, "raman_active": false, "kinetic_energy": "S 85%", "motion": "bends Sn₂S₇ groups"}, {"frequency_cm-1": 174, "symmetry": "Bu (⊥ b)", "relative_intensity": 28, "raman_active": false, "kinetic_energy": "S 90%", "motion": "bends Sn₂S₇ groups"}, {"frequency_cm-1": 174, "symmetry": "Au (∥ b)", "relative_intensity": 7, "raman_active": false, "kinetic_energy": "S 94%", "motion": "bends Sn₂S₇ groups"}, {"frequency_cm-1": 174, "symmetry": "Bg", "relative_intensity": null, "raman_active": true, "kinetic_energy": "S 93%", "motion": "bends Sn₂S₇ groups"}, {"frequency_cm-1": 177, "symmetry": "Ag", "relative_intensity": null, "raman_active": true, "kinetic_energy": "S 93%", "motion": "bends Sn₂S₇ groups"}, {"frequency_cm-1": 180, "symmetry": "Bu (⊥ b)", "relative_intensity": 75, "raman_active": false, "kinetic_energy": "S 83%", "motion": "bends Sn₂S₇ groups"}, {"frequency_cm-1": 182, "symmetry": "Bg", "relative_intensity": null, "raman_active": true, "kinetic_energy": "S 93%", "motion": "bends Sn₂S₇ groups"}, {"frequency_cm-1": 183, "symmetry": "Ag", "relative_intensity": null, "raman_active": true, "kinetic_energy": "S 87%", "motion": "bends Sn₂S₇ groups"}, {"frequency_cm-1": 185, "symmetry": "Bg", "relative_intensity": null, "raman_active": true, "kinetic_energy": "S 91%", "motion": "bends Sn₂S₇ groups"}, {"frequency_cm-1": 185, "symmetry": "Bu (⊥ b)", "relative_intensity": 2, "raman_active": false, "kinetic_energy": "S 95%", "motion": "bends Sn₂S₇ groups"}, {"frequency_cm-1": 185, "symmetry": "Au (∥ b)", "relative_intensity": 0, "raman_active": false, "kinetic_energy": "S 93%", "motion": "bends Sn₂S₇ groups"}, {"frequency_cm-1": 189, "symmetry": "Bg", "relative_intensity": null, "raman_active": true, "kinetic_energy": "S 84%", "motion": "bends Sn₂S₇ groups"}, {"frequency_cm-1": 190, "symmetry": "Bu (⊥ b)", "relative_intensity": 56, "raman_active": false, "kinetic_energy": "S 83%", "motion": "bends Sn₂S₇ groups"}, {"frequency_cm-1": 191, "symmetry": "Bu (⊥ b)", "relative_intensity": 100, "raman_active": false, "kinetic_energy": "S 89%", "motion": "bends Sn₂S₇ groups"}, {"frequency_cm-1": 192, "symmetry": "Ag", "relative_intensity": null, "raman_active": true, "kinetic_energy": "S 88%", "motion": "bends Sn₂S₇ groups"}, {"frequency_cm-1": 193, "symmetry": "Au (∥ b)", "relative_intensity": 2, "raman_active": false, "kinetic_energy": "S 88%", "motion": "bends Sn₂S₇ groups"}, {"frequency_cm-1": 197, "symmetry": "Ag", "relative_intensity": null, "raman_active": true, "kinetic_energy": "S 89%", "motion": "bends Sn₂S₇ groups"}, {"frequency_cm-1": 198, "symmetry": "Au (∥ b)", "relative_intensity": 1, "raman_active": false, "kinetic_energy": "S 90%", "motion": "bends Sn₂S₇ groups"}, {"frequency_cm-1": 206, "symmetry": "Ag", "relative_intensity": null, "raman_active": true, "kinetic_energy": "S 94%", "motion": "bends Sn₂S₇ groups"}, {"frequency_cm-1": 206, "symmetry": "Au (∥ b)", "relative_intensity": 0, "raman_active": false, "kinetic_energy": "S 92%", "motion": "bends Sn₂S₇ groups"}, {"frequency_cm-1": 207, "symmetry": "Bu (⊥ b)", "relative_intensity": 22, "raman_active": false, "kinetic_energy": "S 94%", "motion": "bends Sn₂S₇ groups"}, {"frequency_cm-1": 210, "symmetry": "Bg", "relative_intensity": null, "raman_active": true, "kinetic_energy": "S 92%", "motion": "bends Sn₂S₇ groups"}, {"frequency_cm-1": 212, "symmetry": "Bg", "relative_intensity": null, "raman_active": true, "kinetic_energy": "S 94%", "motion": "bends Sn₂S₇ groups"}, {"frequency_cm-1": 217, "symmetry": "Ag", "relative_intensity": null, "raman_active": true, "kinetic_energy": "S 94%", "motion": "bends Sn₂S₇ groups"}, {"frequency_cm-1": 219, "symmetry": "Au (∥ b)", "relative_intensity": 5, "raman_active": false, "kinetic_energy": "S 89%", "motion": "bends Sn₂S₇ groups"}, {"frequency_cm-1": 222, "symmetry": "Bu (⊥ b)", "relative_intensity": 11, "raman_active": false, "kinetic_energy": "S 94%", "motion": "bends Sn₂S₇ groups"}, {"frequency_cm-1": 238, "symmetry": "Bg", "relative_intensity": null, "raman_active": true, "kinetic_energy": "S 87%", "motion": "bends Sn₂S₇ groups"}, {"frequency_cm-1": 277, "symmetry": "Bu (⊥ b)", "relative_intensity": 35, "raman_active": false, "kinetic_energy": "S 87%", "motion": "stretches Sn–S"}, {"frequency_cm-1": 281, "symmetry": "Ag", "relative_intensity": null, "raman_active": true, "kinetic_energy": "S 86%", "motion": "stretches Sn–S"}, {"frequency_cm-1": 286, "symmetry": "Au (∥ b)", "relative_intensity": 8, "raman_active": false, "kinetic_energy": "S 85%", "motion": "stretches Sn–S"}, {"frequency_cm-1": 287, "symmetry": "Bg", "relative_intensity": null, "raman_active": true, "kinetic_energy": "S 81%, Sn 18%", "motion": "stretches Sn–S"}, {"frequency_cm-1": 325, "symmetry": "Bg", "relative_intensity": null, "raman_active": true, "kinetic_energy": "S 86%", "motion": "stretches Sn–S"}, {"frequency_cm-1": 325, "symmetry": "Bu (⊥ b)", "relative_intensity": 52, "raman_active": false, "kinetic_energy": "S 87%", "motion": "stretches Sn–S"}, {"frequency_cm-1": 327, "symmetry": "Ag", "relative_intensity": null, "raman_active": true, "kinetic_energy": "S 86%", "motion": "stretches Sn–S"}, {"frequency_cm-1": 331, "symmetry": "Au (∥ b)", "relative_intensity": 37, "raman_active": false, "kinetic_energy": "S 86%", "motion": "stretches Sn–S"}, {"frequency_cm-1": 341, "symmetry": "Bg", "relative_intensity": null, "raman_active": true, "kinetic_energy": "S 87%", "motion": "stretches Sn–S"}, {"frequency_cm-1": 344, "symmetry": "Bu (⊥ b)", "relative_intensity": 9, "raman_active": false, "kinetic_energy": "S 91%", "motion": "stretches Sn–S"}, {"frequency_cm-1": 345, "symmetry": "Au (∥ b)", "relative_intensity": 27, "raman_active": false, "kinetic_energy": "S 92%", "motion": "stretches Sn–S"}, {"frequency_cm-1": 346, "symmetry": "Ag", "relative_intensity": null, "raman_active": true, "kinetic_energy": "S 92%", "motion": "stretches Sn–S"}, {"frequency_cm-1": 348, "symmetry": "Bu (⊥ b)", "relative_intensity": 29, "raman_active": false, "kinetic_energy": "S 86%", "motion": "stretches Sn–S"}, {"frequency_cm-1": 349, "symmetry": "Ag", "relative_intensity": null, "raman_active": true, "kinetic_energy": "S 88%", "motion": "stretches Sn–S"}, {"frequency_cm-1": 350, "symmetry": "Au (∥ b)", "relative_intensity": 3, "raman_active": false, "kinetic_energy": "S 90%", "motion": "stretches Sn–S"}, {"frequency_cm-1": 351, "symmetry": "Bg", "relative_intensity": null, "raman_active": true, "kinetic_energy": "S 93%", "motion": "stretches Sn–S"}, {"frequency_cm-1": 362, "symmetry": "Bg", "relative_intensity": null, "raman_active": true, "kinetic_energy": "S 80%, Sn 20%", "motion": "stretches Sn–S antisymmetrically"}, {"frequency_cm-1": 362, "symmetry": "Bu (⊥ b)", "relative_intensity": 37, "raman_active": false, "kinetic_energy": "S 84%, Sn 16%", "motion": "stretches Sn–S"}, {"frequency_cm-1": 364, "symmetry": "Ag", "relative_intensity": null, "raman_active": true, "kinetic_energy": "S 85%, Sn 15%", "motion": "stretches Sn–S"}, {"frequency_cm-1": 364, "symmetry": "Bu (⊥ b)", "relative_intensity": 28, "raman_active": false, "kinetic_energy": "S 86%", "motion": "stretches Sn–S"}, {"frequency_cm-1": 366, "symmetry": "Bg", "relative_intensity": null, "raman_active": true, "kinetic_energy": "S 86%", "motion": "stretches Sn–S"}, {"frequency_cm-1": 367, "symmetry": "Au (∥ b)", "relative_intensity": 33, "raman_active": false, "kinetic_energy": "S 81%, Sn 19%", "motion": "stretches Sn–S"}, {"frequency_cm-1": 370, "symmetry": "Ag", "relative_intensity": null, "raman_active": true, "kinetic_energy": "S 77%, Sn 23%", "motion": "stretches Sn–S antisymmetrically"}, {"frequency_cm-1": 370, "symmetry": "Au (∥ b)", "relative_intensity": 43, "raman_active": false, "kinetic_energy": "S 78%, Sn 22%", "motion": "stretches Sn–S antisymmetrically"}, {"frequency_cm-1": 371, "symmetry": "Ag", "relative_intensity": null, "raman_active": true, "kinetic_energy": "S 80%, Sn 20%", "motion": "stretches Sn–S antisymmetrically"}, {"frequency_cm-1": 372, "symmetry": "Bu (⊥ b)", "relative_intensity": 3, "raman_active": false, "kinetic_energy": "S 76%, Sn 24%", "motion": "stretches Sn–S antisymmetrically"}, {"frequency_cm-1": 373, "symmetry": "Au (∥ b)", "relative_intensity": 0, "raman_active": false, "kinetic_energy": "S 81%, Sn 18%", "motion": "stretches Sn–S"}, {"frequency_cm-1": 374, "symmetry": "Bg", "relative_intensity": null, "raman_active": true, "kinetic_energy": "S 77%, Sn 23%", "motion": "stretches Sn–S antisymmetrically"}, {"frequency_cm-1": 396, "symmetry": "Bg", "relative_intensity": null, "raman_active": true, "kinetic_energy": "S 79%, Sn 21%", "motion": "stretches Sn–S antisymmetrically"}, {"frequency_cm-1": 397, "symmetry": "Ag", "relative_intensity": null, "raman_active": true, "kinetic_energy": "S 78%, Sn 22%", "motion": "stretches Sn–S antisymmetrically"}, {"frequency_cm-1": 403, "symmetry": "Bu (⊥ b)", "relative_intensity": 66, "raman_active": false, "kinetic_energy": "S 80%, Sn 20%", "motion": "stretches Sn–S antisymmetrically"}, {"frequency_cm-1": 406, "symmetry": "Au (∥ b)", "relative_intensity": 1, "raman_active": false, "kinetic_energy": "S 79%, Sn 21%", "motion": "stretches Sn–S antisymmetrically"}]}, "ground_state": {"method": "r²SCAN+rVV10", "program": "dft", "energy_above_hull_meV_per_atom": 9, "magnetic_order": "none"}, "notes_on_the_results": {"notes": ["The Born charges, as means over directions and each element's atoms, are 2.72 for Ba, 2.98 for Sn and −2.02 for S. A line's dipole needn't follow from the mean Born charges, since their principal values run from 2.41 to 3.47 for Sn and from −3.11 to −1.27 for S."]}, "run_times": {"this_property": ["r²SCAN+rVV10 finite-difference Γ-point phonons with their ground state (48 atoms, 12 k-points): 20 min on 16 vCPUs (Intel Xeon).", "r²SCAN DFPT permittivity and Born charges with their ground state (48 atoms, 12 k-points, further k-points of its own for the field's response): 74 s on 16 vCPUs (Intel Xeon).", "Together these used 5.7 vCPU-hours."]}}